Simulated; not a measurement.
{"formula": "LiYS2", "space_group": "R-3m", "property": "Bader charges", "method": {"name": "r²SCAN, with Bader's analysis of the density", "program": "our DFT code", "known_error": "In our tests on over 100 crystals, our DFT code's and VASP's mean charges of an element differed by 0.01 e in the median, and by about 0.3 e at most, in perchlorates, where our DFT code's match a calculation with all the electrons."}, "notes": ["A Bader charge is not an oxidation state: in a salt it's usually smaller, and in an alloy it also counts how the atoms share the space.", "Our own script averages the atoms' charges, and gives any maximum of the density on a bond between two like atoms of a non-metal or metalloid to those atoms.", "The remaining notes are on the crystal's structure and ground state.", "The gap in r²SCAN is typically 20 to 30% too narrow, by our tests."], "structure": {"cell": {"a": 3.909, "c": 18.524}, "sites": [["Li", "3a", 0, 0, 0], ["Y", "3b", 0, 0, 0.5], ["S", "6c", 0, 0, 0.2499]], "relaxed_in": "r²SCAN", "starting_structure": "a calculated one from the Materials Project"}, "values": {"mean_charges_e": {"Li": 0.91, "Y": 2.02, "S": -1.47}, "mean_basin_volumes_Å3": {"Li": 4.0, "Y": 14.1, "S": 31.8}}, "ground_state": {"method": "r²SCAN", "program": "our DFT code", "energy_above_hull_meV_per_atom": 0, "magnetic_order": "none"}, "run_times": {"this_property": ["Our DFT code, r²SCAN single point with Bader charges (4 atoms, 500 k-points): 4 s on 4 vCPUs (AMD EPYC)."]}}